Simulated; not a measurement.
{"formula": "Ba2SrPt", "space_group": "Pnna", "property": "orbital make-up of the electronic states", "method": {"name": "r²SCAN, with Löwdin's projections of the states", "program": "our DFT code", "known_error": "In our tests on 61 crystals, our DFT code and VASP agreed within 0.05 eV on a centre and 1 point on a share nine times in ten, but another choice of orbitals often changes a share by 10 to 60% of itself, and typically moves a centre by 0.1 eV, or by 0.3 for an early metal's d and 0.7 for a metal's p."}, "notes": ["Our DFT code projects the states on free atoms' orbitals, made orthogonal by Löwdin's method, and our own script averages over energy, so counts and shares are approximate.", "A shell's centre is the mean energy of the middle 80% of its filled states, over all its element's atoms, and its marks are the means around their 10% and 90% points. Its count includes its share of the bonds, so a formally empty shell has one too.", "Energies are from the Fermi level, and states are counted down to −12 eV, or −17 for Ba 5p. A shell may have gaps between its marks, so its centre is a mean and needn't be a level. Weight in a distant band can pull a mark far out, and the centre too.", "Densities of states are of both spins, and are converged to about 5%, except beside narrow peaks and in dips. Those at the Fermi level are averaged over about 0.1 eV, so beside a steep edge they take in its tail.", "The rest of the states lies in shells that aren't named, such as most elements' outer s, or in no orbital, as between the atoms. Most metals' empty p shells aren't projected on, so their neighbours' counts and shares take in part of that weight.", "The empty d shells of Ba and Sr are projected on for the shares, and not for the counts.", "The d shells of Ba and Sr are wide enough to take in part of the neighbours' states, so their weight at the Fermi level can be too high.", "These states are calculated without spin–orbit coupling, which would split Ba 5p and Pt 5d."], "values": {"filled_shells": {"Ba 5p": {"electrons_per_atom": 6.0, "centre_eV": -14.41, "lower_mark_eV": -14.6, "upper_mark_eV": -14.3}, "Pt 5d": {"electrons_per_atom": 9.5, "centre_eV": -3.1, "lower_mark_eV": -3.3, "upper_mark_eV": -2.9}}, "states_at_the_fermi_level_per_eV_per_atom": 0.42, "mean_states_per_eV_per_atom_in_ranges_from_the_fermi_level": {"−1.5 to 0 eV": 0.62, "−0.3 to 0 eV": 0.44, "0 to 0.3 eV": 0.77, "0 to 1.5 eV": 1.36}, "shares_at_the_fermi_level_percent": {"Ba 5d": 51, "Sr 4d": 18, "Pt 5d": 1, "the rest": 29}, "states_at_the_fermi_level_per_eV_per_atom_of_its_element": {"Ba 5d": 0.43, "Sr 4d": 0.31, "Pt 5d": 0.025}}, "structure": {"cell": {"a": 7.919, "b": 7.402, "c": 13.252}, "sites": [["Ba", "8e", 0.0765, 0.229, 0.0789], ["Sr", "4d", 0.6053, 0.25, 0.25], ["Pt", "4c", 0.25, 0, 0.9096]], "relaxed_in": "r²SCAN", "starting_structure": "a calculated one from the Alexandria database"}, "ground_state": {"method": "r²SCAN", "program": "our DFT code", "energy_above_hull_meV_per_atom": 0, "magnetic_order": "none"}, "notes_on_the_results": {"notes": ["Within 1.5 eV of the Fermi level the density of states, per eV and atom and averaged over about 0.1 eV, is highest (2.03) at +1.00 eV. Within 1.5 eV of the Fermi level it is lowest (0.38) at −0.05 eV."]}, "run_times": {"this_property": ["Our DFT code, r²SCAN single point with density of states, 2 runs (16 atoms, 75 k-points, 405-point k-mesh for the density of states): 58 to 67 s each on 16 vCPUs (AMD EPYC).", "Of these, the runs added for the analysis of the shells (methods run: r²SCAN) used 15 vCPU-minutes.", "Of these, the runs added for the analysis of the Fermi level (methods run: r²SCAN) used 18 vCPU-minutes.", "A calculation may also rest on runs that weren't added for it."]}}